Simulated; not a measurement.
{"formula": "MoO2", "space_group": "Pnma", "property": "magnetic ground state among collinear orders", "method": {"name": "r²SCAN+U (U = 2.7 eV on Mo)", "program": "dft", "known_error": "On oxides and halides with a U in our tests, it told rightly whether a magnet has a net moment or is an antiferromagnet in 158 of 184, missed measured ordered moments by 0.3 μB on average, and gave an order to 10 of 11 that really have none. Its competing phases and elements may have used any of our builds. Put on one zero, their energies agreed within 0.13 meV per atom in nine of ten, but about one magnetic run in fifty ended in another state."}, "notes": ["The moments are spins alone, and a site's is that within a sphere whose radius is about 0.4 of its atom's shortest bond. That holds only a third to three quarters of a 4d or 5d ion's spin.", "A label such as Mo1 counts that element's sites, in the structure's order.", "The polarisation is averaged over about 0.1 eV."], "caution": "Some of these results are doubtful; see the notes after them.", "values": {"magnetic_order": "ferromagnetic", "kind_of_order_is_decided_in_this_method": true, "net_moment_μB_per_formula_unit": 2.0, "magnetisation_T": 0.65, "site_moments_μB": {"Mo1": 1.23, "Mo2": 1.24, "O2": -0.05, "O3": -0.03, "O4": -0.07}, "spin_polarisation_at_fermi_level_percent": 100, "whole_band_gap_of_the_insulating_spin_eV": 4.31, "list_of_orders": [{"order": "parallel spins", "energy_meV_per_magnetic_atom": 0}, {"order": "spins opposed in all of the Mo2–Mo2 pairs at 3.06 Å, none at 3.17 Å, half of the Mo1–Mo2 pairs at 3.70 Å, half at 3.80 Å and none of the Mo1–Mo1 pairs at 4.82 Å", "energy_meV_per_magnetic_atom": 28}, {"order": "spins opposed in all of the Mo2–Mo2 pairs at 3.06 Å, none at 3.17 Å, half of the Mo1–Mo2 pairs at 3.70 Å, half at 3.80 Å and all of the Mo1–Mo1 pairs at 4.82 Å", "energy_meV_per_magnetic_atom": 30}]}, "structure": {"cell": {"a": 10.404, "b": 8.872, "c": 4.645}, "sites": [["Mo", "4c", 0.092, 0.25, 0.0124], ["Mo", "8d", 0.1373, 0.5741, 0.4937], ["O", "4c", 0.2688, 0.25, 0.1882], ["O", "4c", 0.4416, 0.25, 0.7582], ["O", "8d", 0.0298, 0.0893, 0.2817], ["O", "8d", 0.1944, 0.0769, 0.7874]], "relaxed_in": "r²SCAN+U (U = 2.7 eV on Mo)", "starting_structure": "a calculated one from the Materials Cloud three-dimensional crystals database, as copied in the data set Massive Atomic Diversity"}, "ground_state": {"method": "r²SCAN+U", "program": "dft", "energy_above_hull_meV_per_atom": 83}, "notes_on_the_results": {"notes": ["By their coarse meshes of k-points, the list's energies can be several meV off.", "The crystal's relaxation moved far from the starting structure.", "The crystal lies 83 meV per atom above another structure of this formula, one from the Materials Project in space group P4_2/mnm.", "This is the lowest state found from 72 collinear starts. The list's distances and energies, per Mo, are from rougher runs with fewer k-points, on one structure close to the final one. With the two compared states relaxed and with the full k-points, the best other state (spins opposed in none of the Mo2–Mo2 pairs at 3.06 Å, all at 3.17 Å, none of Mo1–Mo2 at 3.70 Å, all at 3.80 Å and all of Mo1–Mo1 at 4.82 Å) lies 22 meV per Mo higher. The list leaves out further states, from +43 up.", "The best other state has relaxed into a structure that differs from the ground state's by a strain of up to 2.0% and shifts of up to 0.07 Å. A start with parallel spins that is relaxed from there reaches no clearly lower form.", "The electrons with a U may settle in several states, and this is the lowest that a search found in this cell.", "It is a half-metal, with its gap in the minority spin.", "A U works against bonds between atoms of Mo or W, and favours moments in their place. In our tests the U stretched the Mo–Mo pairs of four halides 0.6 to 0.7 Å beyond their measured lengths, which r²SCAN alone missed by 0.2 to 0.3. It stretched two other crystals' by 0.2, and left several as they were. In this crystal, atoms of Mo or W have moments, and their polyhedra share edges or faces. Not all such neighbours really bond. But if these do, their moments, their couplings and the gap may be false, and a form with shorter bonds may be more stable. An oxide may also seem much more stable than it is: of 36 with such moments, the U lowered the energy above the hull in 28, and by over 100 meV per atom in 11.", "The crystal comes out as a metal with its U, which suits insulators: a U favours moments, and an order of charges or orbitals that would open a gap can be missed."]}}